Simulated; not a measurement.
{"material": "amorphous SiO₂/largely crystalline HfO₂ with an oxide layer of 75% Po and 25% Ga", "family": "dipole layers between amorphous silica and largely crystalline hafnia", "design": {"dopant": "Po", "codopant": "Ga", "share": 25}, "added_cations_1e14_per_cm2": {"Ga": 1.81, "Po": 5.44}, "method": "Learned potentials made this structure. NEP89 quenched the two films, and PET-MAD relaxed them, and then, with every mass set to 25 u, melted the middle of the stack at 5000 K, held it at 3200 K for 4.5 ps, cooled it to 1400 K in 9 ps and then to 100 K, and relaxed it. r²SCAN at 500 eV (PAW, Γ point, dipole correction) then relaxed it for up to 12 steps, towards 0.12 eV/Å. Atoms tagged 0 stayed where the potentials put them, and those tagged 2 moved as one body. The undoped stacks' and crystalline oxides' values were calculated beforehand in the DFT code, with the same PAW files. A threshold shift is the vacuum step of a blank, which is the same stack with a layer of HfO₂, less this stack's.", "check_against_measurements": "This method missed its check: for six elements, differences between mean shifts were 0.32 V off, where 0.25 was allowed and predicting no change gives 0.44. That supports a large change's direction, and not its size. The other quantities are unchecked. No measured shift was compared for Ga. No measured shift was compared for Po.", "limits": "There is no silicon channel, gate metal or fixed charge, and the layer was put at the interface by hand. The potentials have no explicit long-range electrostatics. PET-MAD's energies favour large dipoles more than r²SCAN's do, so it probably exaggerates differences between layers. The slab's free faces can set its gap. The melt's height is fixed by an assumed volume for each oxide, which the added thickness mostly repeats.", "note": "This is one small glass. Its step scatters from glass to glass by 0.6 to 1.2 V, depending on the layer, so only the mean of many is a prediction. A state's shares are as the DFT code divides it among the atoms, and another division would give other shares.", "zero_of_the_shifts": "The blank only adds HfO₂ to HfO₂, which should shift nothing, yet its vacuum step lies 0.26 ± 0.05 V from that of the stack with no layer, for an unknown cause. So the zero of these shifts is unsure by about that much, and those from the blank were mostly more negative than the measured ones.", "threshold_shift_of_all_cells_V": {"mean": -0.705, "standard_error": 0.066, "cells": 123, "mean_from_the_stack_with_no_layer": -0.446}, "r2SCAN": {"vacuum_step_hafnia_less_silica_eV": -1.236, "slab_gap_eV": 1.258, "highest_filled_state_shares": {"O": 0.35, "Si": 0.03, "Hf": 0.0, "Po": 0.62, "Ga": 0.0}, "lowest_empty_state_shares": {"O": 0.45, "Si": 0.0, "Hf": 0.05, "Po": 0.49, "Ga": 0.0}, "threshold_shift_V": 0.145, "largest_force_left_eV_per_angstrom": 0.649, "dopants": {"Ga": {"effective_coordination_number": 4.15, "oxygen_bond_angstrom": 1.878, "share_of_its_oxygens_on_Si": 0.25, "share_of_its_oxygens_on_Hf": 0.62}, "Po": {"effective_coordination_number": 3.74, "oxygen_bond_angstrom": 2.119, "share_of_its_oxygens_on_Si": 0.35, "share_of_its_oxygens_on_Hf": 0.55}}, "Si_O_Si_bridges": 44, "oxygens_on_one_Si": 8, "O_O_bonds": 1}, "structure_from_the_learned_potentials": {"cell_angstrom": [10.5, 10.5, 29.0], "elements": "O O O Si O O Si Si O O O O O O Si O O Si Si O O O Si O O Si Si Si Si O O O Si Si O O O O O O O O O Si O Si O O O O O O Si Si Si O Si O Si O Si O O Si O Si Si O O O O O O O Hf Hf O O O Hf O O O Hf O Hf Hf O O O O Hf O Hf O O Hf O Hf O Hf O O Hf O Hf O O O O O O Hf O O O O Hf Hf Hf O O O O O Hf O Hf O O O Hf Hf Hf O O Hf O Hf O O O O O O Po O Po Ga Po Po O Po O O O O O O O O O Po O O O Ga", "tags": "01010100010011000111100111110000001010000111001100110011100000001111001121211112211112222111111121111222212212222111221122211112121121122122112111111111111111111111111", "positions_angstrom": [[1.491, 1.993, 8.64], [2.548, 3.72, 10.369], [9.067, 2.102, 5.135], [5.351, 8.099, 12.947], [9.126, 8.83, 7.292], [3.822, 5.394, 11.748], [10.117, 4.784, 8.016], [3.852, 3.66, 6.304], [1.049, 8.034, 7.359], [7.557, 7.626, 10.401], [8.272, 7.332, 5.292], [5.706, 0.946, 7.862], [7.367, 2.121, 9.688], [0.415, 10.093, 8.899], [5.2, 6.271, 6.918], [8.322, 10.027, 5.097], [3.523, 3.583, 7.864], [0.673, 0.993, 9.658], [2.493, 4.376, 11.84], [0.929, 4.846, 11.935], [9.266, 8.912, 11.873], [2.605, 4.09, 5.391], [10.39, 8.672, 8.295], [1.579, 0.964, 11.022], [10.244, 4.754, 9.581], [8.474, 2.15, 10.923], [6.585, 8.921, 10.462], [10.014, 4.863, 11.152], [1.323, 4.971, 5.766], [8.034, 4.657, 5.488], [4.728, 7.453, 5.912], [4.507, 6.543, 8.366], [7.152, 0.854, 8.613], [3.943, 8.838, 6.208], [2.813, 7.574, 10.06], [4.949, 4.838, 6.214], [6.122, 6.648, 12.796], [9.481, 3.463, 7.312], [6.614, 1.457, 5.416], [8.233, 0.871, 7.394], [0.058, 4.29, 5.026], [7.291, 10.097, 9.625], [2.756, 3.766, 13.327], [3.972, 7.915, 8.988], [1.112, 4.947, 7.394], [1.286, 8.006, 5.746], [9.782, 1.579, 10.184], [3.825, 1.644, 9.812], [4.82, 10.1, 5.781], [6.773, 6.34, 7.179], [0.438, 7.584, 19.81], [10.05, 7.733, 9.559], [9.26, 3.594, 5.695], [5.319, 1.043, 6.271], [2.864, 2.761, 9.094], [4.828, 8.801, 18.71], [3.216, 0.888, 11.137], [9.29, 6.03, 7.377], [9.034, 8.709, 5.668], [0.013, 8.662, 5.018], [8.076, 6.075, 6.295], [2.578, 8.879, 5.358], [1.52, 6.485, 5.269], [8.101, 0.973, 5.771], [6.153, 9.181, 12.026], [2.799, 8.438, 11.44], [9.114, 7.667, 10.868], [1.289, 8.502, 11.944], [3.565, 8.89, 7.787], [4.25, 2.17, 5.875], [6.682, 1.997, 15.056], [8.012, 1.514, 12.322], [6.977, 5.355, 23.275], [9.641, 2.5, 18.63], [4.265, 5.592, 23.375], [2.606, 4.401, 18.185], [10.211, 8.114, 16.858], [6.498, 0.193, 19.88], [1.727, 0.928, 14.593], [4.381, 1.69, 23.415], [8.289, 0.241, 23.417], [4.573, 0.529, 15.424], [8.437, 5.126, 18.18], [10.157, 9.222, 18.531], [10.383, 5.67, 15.9], [7.046, 7.283, 22.589], [1.482, 3.548, 21.806], [5.343, 7.305, 23.808], [0.062, 3.473, 23.394], [5.495, 5.522, 16.437], [4.509, 3.443, 18.01], [1.078, 1.644, 18.981], [0.582, 5.221, 18.34], [3.029, 9.474, 19.164], [8.383, 1.448, 21.044], [3.48, 9.82, 10.997], [9.639, 9.063, 23.21], [2.044, 3.382, 19.816], [9.782, 3.939, 17.095], [9.69, 2.427, 15.605], [6.259, 4.727, 18.319], [8.105, 8.041, 23.982], [8.392, 6.165, 21.444], [9.255, 5.092, 22.969], [5.772, 1.939, 21.982], [5.373, 2.101, 16.744], [2.795, 2.099, 22.333], [4.975, 5.379, 21.56], [6.249, 0.389, 17.366], [2.41, 5.005, 22.812], [3.059, 10.482, 23.574], [8.564, 8.996, 21.5], [6.467, 3.861, 21.827], [3.804, 5.844, 18.769], [6.259, 6.719, 18.702], [1.328, 2.905, 17.173], [10.338, 6.752, 23.455], [4.254, 8.919, 23.044], [7.784, 1.648, 19.105], [1.366, 7.083, 16.29], [4.712, 3.64, 23.889], [5.573, 0.0, 23.535], [8.1, 3.279, 22.873], [0.508, 0.32, 17.408], [1.868, 7.367, 20.069], [9.511, 6.069, 19.628], [6.95, 3.672, 19.95], [9.466, 1.784, 22.752], [6.632, 8.431, 16.796], [0.287, 0.335, 23.362], [8.658, 7.811, 19.022], [6.879, 8.953, 18.815], [6.909, 0.099, 21.909], [4.59, 7.12, 17.53], [2.979, 0.86, 18.681], [2.958, 7.333, 23.27], [1.768, 0.203, 21.841], [1.02, 10.172, 19.828], [1.374, 6.81, 22.063], [5.879, 8.754, 21.642], [0.498, 1.799, 21.154], [0.157, 5.142, 21.273], [0.916, 8.779, 22.178], [2.815, 5.564, 16.263], [5.358, 8.416, 14.52], [4.155, 4.889, 14.67], [8.871, 3.716, 11.438], [0.072, 9.055, 13.505], [0.761, 1.467, 15.978], [8.099, 3.001, 14.089], [6.43, 10.002, 15.417], [4.03, 2.987, 15.36], [8.555, 6.71, 15.901], [6.004, 3.982, 13.207], [8.972, 7.775, 14.225], [1.433, 7.848, 14.545], [8.538, 10.321, 18.458], [8.18, 4.573, 15.592], [3.373, 9.59, 21.164], [5.268, 8.497, 9.703], [2.645, 8.148, 17.499], [9.321, 6.24, 11.604], [5.834, 5.09, 11.545], [7.045, 2.911, 17.568], [3.805, 7.87, 12.568], [3.858, 1.422, 12.492], [3.397, 1.53, 14.224]]}, "structure_after_r2SCAN": {"cell_angstrom": [10.5, 10.5, 29.0], "elements": "O O O Si O O Si Si O O O O O O Si O O Si Si O O O Si O O Si Si Si Si O O O Si Si O O O O O O O O O Si O Si O O O O O O Si Si Si O Si O Si O Si O O Si O Si Si O O O O O O O Hf Hf O O O Hf O O O Hf O Hf Hf O O O O Hf O Hf O O Hf O Hf O Hf O O Hf O Hf O O O O O O Hf O O O O Hf Hf Hf O O O O O Hf O Hf O O O Hf Hf Hf O O Hf O Hf O O O O O O Po O Po Ga Po Po O Po O O O O O O O O O Po O O O Ga", "tags": "01010100010011000111100111110000001010000111001100110011100000001111001121211112211112222111111121111222212212222111221122211112121121122122112111111111111111111111111", "positions_angstrom": [[1.491, 1.993, 8.64], [2.542, 3.801, 10.304], [9.067, 2.102, 5.135], [5.201, 8.086, 12.943], [9.126, 8.83, 7.292], [3.538, 5.434, 11.986], [10.117, 4.784, 8.016], [3.852, 3.66, 6.304], [1.049, 8.034, 7.359], [7.507, 7.58, 10.36], [8.272, 7.332, 5.292], [5.706, 0.946, 7.862], [7.366, 2.122, 9.65], [0.399, 10.094, 8.924], [5.2, 6.271, 6.918], [8.322, 10.027, 5.097], [3.523, 3.583, 7.864], [0.653, 1.012, 9.673], [2.413, 4.259, 11.848], [0.848, 4.696, 11.964], [9.158, 8.948, 11.758], [2.605, 4.09, 5.391], [10.39, 8.672, 8.295], [1.575, 1.032, 11.035], [10.193, 4.772, 9.583], [8.42, 2.171, 10.923], [6.566, 8.919, 10.436], [9.962, 4.835, 11.167], [1.323, 4.971, 5.766], [8.034, 4.657, 5.488], [4.728, 7.453, 5.912], [4.507, 6.543, 8.366], [7.152, 0.854, 8.613], [3.943, 8.838, 6.208], [2.808, 7.479, 10.01], [4.949, 4.838, 6.214], [5.844, 6.569, 12.884], [9.481, 3.463, 7.312], [6.614, 1.457, 5.416], [8.233, 0.871, 7.394], [0.058, 4.29, 5.026], [7.334, 10.102, 9.639], [2.772, 3.413, 13.183], [3.986, 7.933, 8.995], [1.112, 4.947, 7.394], [1.286, 8.006, 5.746], [9.76, 1.585, 10.213], [3.828, 1.685, 9.816], [4.82, 10.1, 5.781], [6.773, 6.34, 7.179], [0.486, 7.781, 19.675], [10.014, 7.705, 9.517], [9.26, 3.594, 5.695], [5.319, 1.043, 6.271], [2.856, 2.776, 9.096], [4.873, 8.903, 18.537], [3.219, 0.822, 11.065], [9.29, 6.03, 7.377], [9.034, 8.709, 5.668], [0.013, 8.662, 5.018], [8.076, 6.075, 6.295], [2.578, 8.879, 5.358], [1.52, 6.485, 5.269], [8.101, 0.973, 5.771], [6.081, 9.105, 11.994], [2.676, 8.439, 11.32], [9.076, 7.642, 10.827], [1.154, 8.555, 11.778], [3.565, 8.89, 7.787], [4.25, 2.17, 5.875], [6.601, 1.913, 15.186], [7.934, 1.536, 12.315], [7.007, 5.591, 23.047], [9.697, 2.704, 18.431], [4.295, 5.828, 23.147], [2.586, 4.748, 17.971], [10.241, 8.342, 16.745], [6.53, 0.425, 19.649], [1.619, 0.963, 14.423], [4.411, 1.925, 23.187], [8.319, 0.476, 23.189], [4.392, 0.51, 15.341], [8.448, 5.257, 17.971], [10.195, 9.466, 18.375], [10.4, 5.919, 15.726], [7.076, 7.518, 22.361], [1.513, 3.784, 21.578], [5.373, 7.541, 23.58], [0.092, 3.708, 23.166], [5.52, 5.626, 16.185], [4.348, 3.63, 17.934], [1.13, 1.939, 18.719], [0.581, 5.475, 18.166], [3.132, 9.726, 18.868], [8.412, 1.681, 20.836], [3.304, 9.771, 10.66], [9.669, 9.299, 22.982], [2.06, 3.616, 19.603], [9.809, 4.168, 16.826], [9.66, 2.59, 15.502], [6.089, 4.869, 18.125], [8.135, 8.276, 23.754], [8.422, 6.401, 21.216], [9.285, 5.328, 22.741], [5.802, 2.175, 21.754], [4.938, 1.965, 16.896], [2.825, 2.335, 22.105], [5.005, 5.615, 21.332], [6.147, 0.293, 17.193], [2.441, 5.241, 22.584], [3.09, 10.717, 23.346], [8.594, 9.232, 21.272], [6.497, 4.097, 21.599], [4.022, 6.013, 18.555], [6.341, 6.882, 18.389], [1.372, 3.155, 16.963], [10.368, 6.988, 23.227], [4.284, 9.155, 22.816], [7.831, 1.866, 18.899], [1.392, 7.336, 16.086], [4.742, 3.876, 23.661], [5.603, 0.236, 23.307], [8.13, 3.515, 22.645], [0.561, 0.54, 17.242], [1.917, 7.555, 19.821], [9.499, 6.269, 19.392], [7.015, 3.946, 19.752], [9.496, 2.02, 22.524], [6.716, 8.512, 16.546], [0.317, 0.57, 23.134], [8.701, 8.016, 18.808], [6.901, 9.144, 18.544], [6.939, 0.335, 21.681], [4.64, 7.313, 17.207], [3.227, 1.092, 18.17], [2.988, 7.568, 23.042], [1.798, 0.439, 21.613], [1.197, 10.469, 19.566], [1.404, 7.046, 21.835], [5.909, 8.989, 21.414], [0.525, 2.028, 20.927], [0.176, 5.362, 21.056], [0.946, 9.015, 21.95], [2.821, 5.89, 16.211], [5.191, 8.469, 14.51], [4.35, 4.784, 14.465], [8.822, 3.713, 11.432], [-0.011, 9.253, 13.309], [0.716, 1.667, 15.774], [7.731, 3.076, 14.037], [6.293, 10.164, 15.2], [3.939, 2.977, 15.379], [8.56, 6.885, 15.804], [5.913, 3.957, 13.523], [8.942, 8.073, 14.21], [1.337, 8.105, 14.342], [8.567, 10.535, 18.216], [8.206, 4.76, 15.422], [3.42, 9.867, 20.909], [5.3, 8.65, 9.535], [2.702, 8.417, 17.279], [9.353, 6.258, 11.612], [5.417, 5.712, 11.044], [6.715, 2.91, 17.517], [3.646, 8.041, 12.535], [3.934, 1.051, 12.467], [3.275, 1.659, 14.061]]}, "run_times": ["melt and quench of 2 cells with the learned potential PET-MAD, 64 runs (167 atoms): 2,151 to 11,276 s each on 4 vCPUs (AMD EPYC, Intel Xeon).", "r²SCAN relaxation, 127 runs (167 atoms): 520 to 3,984 s each on 16 vCPUs (AMD EPYC, Intel Xeon).", "HSE06 single point, 4 runs (167 atoms): 663 to 1,108 s each on 16 vCPUs (AMD EPYC, Intel Xeon)."]}